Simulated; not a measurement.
{"formula": "Co2B", "space_group": "I4/mcm", "property": "lattice thermal conductivity", "of": {"temperature_K": 600}, "method": {"name": "the phonons' Boltzmann equation with three-phonon, four-phonon and isotope scattering but none by electrons or spins, and wave-like tunnelling between branches, on forces from r²SCAN", "program": "The DFT code, phono3py 4.13 and FourPhonon 1.3, with our own scripts for the force constants", "known_error": "In our test on six metals, against the lattice's part in published calculations that have the electrons' scattering, three came within 15% and three were about 2 to 4 times too high, and four carbides and nitrides that we checked for their high values were 4 to 9 times too high."}, "notes": ["The conductivity is a mean over directions, for the perfect lattice as it is at 0 K, whether or not that survives to this temperature.", "The force constants were fitted to the forces in 108 randomly displaced supercells, without the long-range forces of Born charges, which need a gap.", "The forces are those of its ferromagnetic order at 0 K. Heat that the spins carry is left out, and so is their scattering of phonons.", "In r²SCAN the crystal has no gap, or one of under 0.1 eV. Heat that electrons carry, which is most of a good metal's, is left out, and so is their scattering of phonons. In our test, InAs, InSb and black phosphorus, whose calculated gaps are under 0.1 eV, came within 13% of their measured conductivities. Cu, TiC and θ-TaN came within 15% of the lattice's part in published calculations that have that scattering, but W was 4 times as high. Al was about 2 to 3.5 times as high as published even without it.", "The strongest bonds set the cubic forces' share, which says little of a loosely held atom.", "The carriers' medians are weighted by the heat that each mode carries, and that of the free path needn't be the product of the other two. These medians follow whichever modes still carry the heat, so more scattering can raise them.", "Branches are counted from the lowest at each wavevector.", "The phonons' mesh has 1,782 wavevectors, and a listed mode's share of the heat is that of all its equivalent wavevectors together. The modes nearest Γ also stand for the longer waves that the mesh misses, so their shares, and those of the lowest frequencies, depend on the mesh. The four-phonon rates are sampled at random, so the lifetime and share of a mode that is scattered mostly that way can be far off.", "Tunnelling between branches is in the conductivity, and is left out of the shares of the heat and of the medians. Tunnelling isn't calculated again for any figure in grains, with one isotope or without four-phonon scattering.", "The grains' walls are taken to scatter every phonon.", "The heat capacity and the diffusivity too are the vibrations' alone.", "The supercells' electrons are smeared by 0.2 eV, which weakens any anomaly that comes from the Fermi surface.", "Wavevectors q are in the reciprocal axes of the conventional cell.", "The remaining notes are on the crystal's structure and ground state.", "r²SCAN puts the magnetic metals Cr, Fe and Co too low in energy beside many of their compounds, so one that has been made can seem unstable, most of all where that element is among its competing phases.", "r²SCAN can give a metal moments that are too large, or that the real one lacks, and can choose the wrong order."], "caution": "Some of these results are doubtful; see the notes after them.", "structure": {"cell": {"a": 4.925, "c": 4.256}, "sites": [["Co", "8h", 0.1688, 0.6688, 0], ["B", "4a", 0, 0, 0.25]], "relaxed_in": "r²SCAN", "starting_structure": "a measured one from the Crystallography Open Database"}, "values": {"conductivity_W_per_m_K": 6.8, "conductivity_by_axis_W_per_m_K": {"a": 6.9, "b": 6.9, "c": 6.7}, "isotopically_pure_conductivity_W_per_m_K": 6.8, "conductivity_in_100_nm_grains_W_per_m_K": 5.1, "lattice_thermal_diffusivity_mm2_per_s": 1.5, "isochoric_heat_capacity_MJ_per_m3_K": 4.56, "heat_carriers": {"median_free_path_nm": 16, "median_speed_km_per_s": 3.7, "median_lifetime_ps": 3.6, "percent_of_heat_capacity_that_carries_half_the_heat": 0.86}, "frequency_below_which_heat_is_carried_cm-1": {"50%": 106, "90%": 240}, "percent_of_heat_by_frequency_cm-1": {"0 to 50": 22, "50 to 100": 27, "100 to 150": 12, "150 to 200": 18, "200 to 250": 13, "250 to 300": 7, "over 300": 1}, "percent_of_heat_by_branch": {"1": 23, "2": 22, "3": 20, "4": 12, "5": 3, "6": 5, "7 to 18": 15}, "modes_that_carry_the_most_heat": [{"branch": 3, "at": "q = (1/9, 0, 0)", "equivalent_wavevectors": 4, "frequency_cm-1": 56, "speed_km_per_s": 7.3, "lifetime_ps": 18, "percent_of_heat": 5.1}, {"branch": 1, "at": "q = (1/9, 0, 0)", "equivalent_wavevectors": 4, "frequency_cm-1": 29, "speed_km_per_s": 3.9, "lifetime_ps": 51, "percent_of_heat": 3.9}, {"branch": 3, "at": "q = (0, 0, 1/11)", "equivalent_wavevectors": 2, "frequency_cm-1": 46, "speed_km_per_s": 6.5, "lifetime_ps": 39, "percent_of_heat": 3.9}, {"branch": 3, "at": "q = (1/9, 0, 1/11)", "equivalent_wavevectors": 8, "frequency_cm-1": 74, "speed_km_per_s": 7.0, "lifetime_ps": 7.3, "percent_of_heat": 3.1}, {"branch": 2, "at": "q = (1/9, 0, 1/11)", "equivalent_wavevectors": 8, "frequency_cm-1": 42, "speed_km_per_s": 4.0, "lifetime_ps": 19, "percent_of_heat": 2.6}, {"branch": 1, "at": "q = (1/9, 1/9, 0)", "equivalent_wavevectors": 4, "frequency_cm-1": 41, "speed_km_per_s": 3.8, "lifetime_ps": 36, "percent_of_heat": 2.3}, {"branch": 2, "at": "q = (1/9, 0, 0)", "equivalent_wavevectors": 4, "frequency_cm-1": 33, "speed_km_per_s": 4.3, "lifetime_ps": 22, "percent_of_heat": 2.1}, {"branch": 1, "at": "q = (1/9, 0, 1/11)", "equivalent_wavevectors": 8, "frequency_cm-1": 37, "speed_km_per_s": 3.5, "lifetime_ps": 15, "percent_of_heat": 1.6}], "heat_capacity_weighted_anharmonic_linewidth_percent_of_frequency": 7.0, "that_linewidth_without_four_phonon_scattering_percent": 2.2, "cubic_forces_at_classical_thermal_displacements_percent_of_harmonic": 20, "four_phonon_percent_of_heat_carrying_phonons_scattering": 19, "tunnelling_percent_of_conductivity": 4}, "ground_state": {"method": "r²SCAN", "program": "dft", "energy_above_hull_meV_per_atom": 9, "magnetic_order": "ferromagnetic"}, "notes_on_the_results": {"notes": ["The conductivity would be 45% higher without four-phonon scattering, and 2% lower in the relaxation-time approximation. The rise without four-phonon scattering is more than those collisions' share suggests, partly since it rests on modes with little other scattering, which are sampled coarsely.", "Our own correction for the longest sound waves, which phono3py's mesh samples poorly, gives 12% of the conductivity.", "At 600 K its phonons are strongly damped. Heat then also shifts their frequencies, which is left out, and can change the value by a third or more.", "A separate calculation of its harmonic spectrum, by frozen waves, found no imaginary mode at its own wavevectors."]}, "run_times": {"this_property": ["Drawing of randomly displaced supercells: 1 s on 4 vCPUs (Intel Xeon).", "r²SCAN single point, 112 runs (spin-polarised): from 25 s (18 atoms, 96 k-points) to 9.9 min (30 atoms, 175 k-points) on 16 vCPUs, summing to 2.7 h.", "phono3py and FourPhonon, phonon Boltzmann transport with three-phonon scattering and randomly sampled four-phonon processes, after a fit of force constants to given forces (6 atoms, 1,782 three-phonon q-points): 3.9 min on 16 vCPUs (AMD EPYC).", "Together these used 44 vCPU-hours."]}}